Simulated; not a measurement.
{"title": "The residual resistivity of amorphous V3Si", "composition, at.%": {"V": 75.0, "Si": 25.0}, "the perfect crystal": "V3Si (A15), Pm-3n (223)", "series": ["The residual resistivity of amorphous V–Si", "The residual resistivity of V3Si (A15) as it loses its order", "The residual resistivity of amorphous silicides"], "method": "The Kubo–Greenwood formula, summed by our own script on the levels and velocities of plane-wave PAW DFT in VASP 6.6.1, in PBEsol, r²SCAN and LDA, all on structures that PBEsol relaxed at 400 eV on 2×2×2 k-points. Each method has one self-consistent run on each cell, on 8 other inequivalent k-points, at 400 eV, with a Gaussian smearing of 0.1 eV and the PBE PAW datasets Si and V_pv. The moments are collinear and began parallel, but were free to turn over, and no other magnetic order was tried. Each spin's resistivity is fitted alone, and the two are combined in parallel, as if no spin flipped. PBEsol comes first, since r²SCAN tends to overestimate metals' moments. Since weak moments are easily lost, each run's charge first settled without spin, and moments of 1.2 μB on each V then had 20 steps of plain mixing, before Pulay's. The atoms' relaxation lacked that care, and may have had smaller moments or none. The perfect crystal was run without spin, though r²SCAN gives it moments in some of our other runs. A periodic cell conducts perfectly by itself, so each one's conductivity, as a mean over directions, was summed with an added scattering rate η of 0.1 to 0.5 eV (a Lorentzian's half width), and fitted to 1/(ρ + aη) + cη. The result is the cells' mean ρ, and the extrapolation is our own. The atoms are at rest, so it leaves out phonons, as well as grain boundaries, surfaces, spin–orbit coupling and localisation beyond the cell.", "structures found by": "Three glasses of 140 atoms in a cube were quenched on the learned potential PET-MAD-XS, which has no spin, with every mass set to 40 u. Each random packing was held at 3200 K for 4 ps, cooled to 960 K at a fixed volume, in 20 ps, and then further at zero pressure. The learned potential PET-MAD relaxed its atoms, and PBEsol then relaxed those and its volume. That is a far faster quench than any real one, and a deposited film may be less dense, differently ordered, partly crystalline or of several phases.", "our tests": "We haven't tested the size of the glass's cell, or the speed of its quench.", "lab check": "This method missed its lab check on glasses. r²SCAN (or PBEsol, for one with moments) was off by a factor of 1.5 on average, where our limit for passing is 1.35, against the measured resistivities of 14 amorphous alloys of transition metals with Si, Al or N. It was too low for 12 of them, and sevenfold too low for the richest in Si. It also put two of Ti with Si in the wrong order, among three pairs that differ only in composition. All were of two elements, only one had N, and none had Cu, Ru, Rh, Ir, B, C, O or two transition metals.", "doubts": ["Its moments began parallel, and its electrons' spins never flip. Unaligned moments or spin–orbit coupling could raise the value. r²SCAN tends to overestimate metals' moments."], "results": {"PBEsol": {"the residual resistivity, in µΩ·cm": 156, "the same from each cell alone, µΩ·cm": [157, 159, 151], "the same from η of 0.2 to 0.6 eV, µΩ·cm": 154, "the same for each spin alone, along the starting moments and against them, as a mean over the cells with spin, µΩ·cm": [310, 310], "states at the Fermi level, per eV and atom": 0.89, "the perfect crystal's states there": 1.9, "energy over the perfect crystal, eV per atom": 0.257, "mean and largest size of an atom's moment, μB": [0.0, 0.0], "each cell's net moment and the sum of its atoms' moments' sizes, μB": [[0.0, 0.0], [0.0, 0.0], [0.0, 0.0]]}, "r²SCAN": {"the residual resistivity, in µΩ·cm": 167, "the same from each cell alone, µΩ·cm": [169, 170, 162], "the same from η of 0.2 to 0.6 eV, µΩ·cm": 166, "the same for each spin alone, along the starting moments and against them, as a mean over the cells with spin, µΩ·cm": [340, 330], "states at the Fermi level, per eV and atom": 0.79, "energy over the perfect crystal, eV per atom": 0.253, "mean and largest size of an atom's moment, μB": [0.03, 0.57], "each cell's net moment and the sum of its atoms' moments' sizes, μB": [[2.0, 5.1], [1.8, 4.6]]}, "LDA": {"the residual resistivity, in µΩ·cm": 152, "the same from each cell alone, µΩ·cm": [154, 155, 148], "the same from η of 0.2 to 0.6 eV, µΩ·cm": 151, "the same for each spin alone, along the starting moments and against them, as a mean over the cells with spin, µΩ·cm": [300, 300], "states at the Fermi level, per eV and atom": 0.91, "the perfect crystal's states there": 1.9, "energy over the perfect crystal, eV per atom": 0.267, "mean and largest size of an atom's moment, μB": [0.0, 0.0], "each cell's net moment and the sum of its atoms' moments' sizes, μB": [[0.0, 0.0], [0.0, 0.0], [0.0, 0.0]]}}, "the methods' range, as % of their mean": 9, "the relaxed cells, in PBEsol": {"density, g/cm³": 5.75, "the perfect crystal's density, g/cm³": 5.98, "swelling over the perfect crystal with as many atoms, % by volume (unsure by 0.5 points or more)": 4.0, "shortest and typical distance from an atom of the first element to the nearest of the second, Å": {"Si–Si": [2.24, 2.76], "Si–V": [2.27, 2.41], "V–V": [2.24, 2.43]}}, "the first cell": {"vectors, Å": [[12.227, 0.0, 0.0], [0.0, 12.227, 0.0], [0.0, 0.0, 12.227]], "atoms, Å": [["Si", 11.09, 8.19, 6.85], ["Si", 3.26, 6.09, 10.58], ["Si", 5.02, 0.04, 11.36], ["Si", 7.19, 10.89, 8.28], ["Si", 5.21, 10.66, 2.36], ["Si", 11.46, 11.54, 3.04], ["Si", 5.05, 2.14, 8.86], ["Si", 0.55, 0.23, 11.28], ["Si", 8.32, 10.22, 2.48], ["Si", 8.43, 5.32, 4.09], ["Si", 10.63, 9.36, 11.48], ["Si", 1.85, 5.84, 5.92], ["Si", 2.0, 5.31, 2.16], ["Si", 0.42, 2.95, 0.65], ["Si", 11.19, 4.28, 2.22], ["Si", 5.36, 5.61, 9.55], ["Si", 2.06, 9.38, 0.51], ["Si", 1.47, 10.05, 5.59], ["Si", 8.93, 0.05, 11.28], ["Si", 9.12, 9.66, 4.91], ["Si", 9.12, 1.63, 6.14], ["Si", 5.17, 7.31, 0.49], ["Si", 5.04, 3.82, 5.33], ["Si", 5.27, 8.63, 5.75], ["Si", 6.91, 8.74, 11.57], ["Si", 11.05, 7.79, 0.97], ["Si", 3.08, 1.37, 10.18], ["Si", 0.35, 2.07, 7.99], ["Si", 6.9, 0.68, 4.98], ["Si", 11.03, 6.11, 10.86], ["Si", 11.33, 3.93, 9.53], ["Si", 2.95, 1.43, 2.86], ["Si", 9.1, 5.09, 6.52], ["Si", 8.76, 2.31, 10.68], ["Si", 3.43, 10.05, 10.09], ["V", 2.7, 1.89, 7.86], ["V", 7.02, 11.08, 0.32], ["V", 10.72, 3.28, 7.03], ["V", 0.4, 7.86, 4.94], ["V", 4.56, 12.21, 4.13], ["V", 9.18, 12.07, 3.84], ["V", 11.2, 1.21, 4.82], ["V", 9.05, 4.75, 10.27], ["V", 10.65, 9.2, 3.03], ["V", 2.6, 1.68, 0.41], ["V", 5.68, 4.22, 7.59], ["V", 9.04, 0.38, 8.69], ["V", 8.76, 8.45, 0.86], ["V", 2.98, 8.11, 6.49], ["V", 2.71, 11.66, 11.76], ["V", 7.21, 8.43, 9.11], ["V", 11.31, 10.65, 5.36], ["V", 5.09, 5.01, 11.98], ["V", 5.84, 10.33, 10.21], ["V", 4.53, 11.97, 8.66], ["V", 2.72, 7.02, 0.44], ["V", 0.07, 10.08, 7.78], ["V", 7.67, 5.6, 8.52], ["V", 12.23, 10.54, 0.74], ["V", 2.53, 7.16, 3.84], ["V", 5.77, 7.09, 7.63], ["V", 8.32, 2.35, 3.67], ["V", 0.54, 7.83, 11.49], ["V", 6.99, 0.26, 2.52], ["V", 8.01, 7.91, 3.59], ["V", 9.47, 5.86, 0.5], ["V", 10.47, 3.84, 4.55], ["V", 7.15, 6.28, 11.2], ["V", 5.37, 7.51, 3.64], ["V", 11.01, 1.52, 9.8], ["V", 11.57, 5.67, 6.15], ["V", 1.41, 12.17, 8.99], ["V", 10.6, 5.9, 8.38], ["V", 3.83, 3.45, 1.76], ["V", 2.95, 4.35, 4.16], ["V", 6.35, 3.15, 1.69], ["V", 0.35, 5.47, 3.91], ["V", 4.86, 9.42, 8.1], ["V", 4.82, 0.69, 1.43], ["V", 10.41, 3.63, 12.09], ["V", 0.84, 3.34, 5.72], ["V", 1.04, 4.47, 7.99], ["V", 2.91, 1.97, 5.21], ["V", 10.99, 11.27, 9.96], ["V", 6.92, 1.2, 7.5], ["V", 0.14, 5.66, 0.66], ["V", 4.85, 2.61, 11.58], ["V", 0.82, 7.69, 2.21], ["V", 7.63, 3.94, 12.21], ["V", 8.52, 11.5, 6.28], ["V", 1.16, 9.85, 3.13], ["V", 0.76, 0.58, 1.68], ["V", 4.6, 9.79, 0.14], ["V", 6.89, 0.62, 9.94], ["V", 1.01, 5.66, 10.01], ["V", 4.35, 6.13, 5.56], ["V", 10.8, 1.83, 2.43], ["V", 3.42, 3.87, 9.65], ["V", 2.5, 4.31, 12.18], ["V", 3.66, 8.64, 2.2], ["V", 5.67, 11.2, 6.35], ["V", 8.76, 1.59, 1.19], ["V", 4.83, 7.94, 10.31], ["V", 8.54, 3.1, 8.27], ["V", 5.39, 2.2, 3.62], ["V", 8.58, 10.15, 10.33], ["V", 9.08, 7.48, 10.38], ["V", 7.42, 3.43, 5.8], ["V", 0.91, 10.04, 10.4], ["V", 10.89, 1.22, 12.22], ["V", 2.86, 11.27, 2.02], ["V", 9.93, 11.17, 0.96], ["V", 3.66, 9.93, 4.35], ["V", 10.29, 6.53, 2.86], ["V", 0.98, 3.0, 3.14], ["V", 3.27, 3.97, 6.89], ["V", 6.95, 6.27, 5.76], ["V", 2.4, 10.08, 7.9], ["V", 1.53, 12.14, 4.18], ["V", 3.21, 11.86, 6.39], ["V", 1.01, 2.74, 10.39], ["V", 6.53, 8.69, 1.87], ["V", 0.82, 7.12, 7.81], ["V", 6.86, 1.45, 12.19], ["V", 7.45, 8.99, 6.54], ["V", 7.23, 6.12, 1.7], ["V", 6.68, 10.31, 4.34], ["V", 8.84, 7.44, 7.49], ["V", 8.82, 4.04, 2.12], ["V", 4.39, 5.78, 2.25], ["V", 11.25, 8.31, 9.34], ["V", 9.65, 9.97, 7.9], ["V", 4.94, 1.6, 6.37], ["V", 10.97, 0.22, 7.43], ["V", 0.92, 0.13, 6.5], ["V", 6.17, 4.77, 3.49], ["V", 3.27, 6.13, 8.12], ["V", 6.63, 3.57, 10.0], ["V", 9.78, 7.16, 5.07], ["V", 2.26, 8.05, 9.41]]}, "run_times": ["melting and quenching, on the learned potential PET-MAD-XS, 3 runs (140 atoms): 729 to 792 s each on 4 vCPUs (Intel Xeon).", "relaxations with the learned potential PET-MAD, and not DFT, 4 runs (140 to 192 atoms): 14 to 18 s each on 4 vCPUs (Intel Xeon).", "PBEsol test for moments, in VASP, 4 runs (140 to 192 atoms): 1,033 to 3,965 s each on 32 vCPUs (AMD EPYC).", "PBEsol relaxation, in VASP, 6 runs (140 to 192 atoms): 572 to 2,277 s each on 32 vCPUs (AMD EPYC, Intel Xeon).", "r²SCAN single point with optical matrix elements, in VASP, 6 runs (140 to 192 atoms): 2,789 to 5,117 s each on 32 vCPUs (AMD EPYC, Intel Xeon).", "PBEsol single point with optical matrix elements, in VASP, 6 runs (140 to 192 atoms): 2,505 to 3,594 s each on 32 vCPUs (AMD EPYC, Intel Xeon).", "LDA single point with optical matrix elements, in VASP, 6 runs (140 to 192 atoms): 2,851 to 3,988 s each on 32 vCPUs (AMD EPYC, Intel Xeon)."]}